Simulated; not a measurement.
{"formula": "Li2SrNpCl8", "space_group": "P2/m", "property": "electric field gradients and quadrupole couplings", "method": {"name": "r²SCAN+U (U = 1 eV on Np)", "program": "dft", "known_error": "In our tests on 74 crystals, none a known magnet or with a U, 83 quadrupole couplings lay typically 10% from the measured ones, but small ones can be far off, and in four salts with nearly degenerate d orbitals Fe's Mössbauer splittings were mostly 1.6 to 3 times too large."}, "notes": ["The gradients are for atoms at rest. Vzz is the tensor's principal value of largest size. A coupling is the size of eQVzz/h, for the isotope's tabulated quadrupole moment Q (Stone, IAEA, INDC(NDS)-0833, 2021). A site's number counts its element's sites in the structure's order.", "Spin–orbit coupling is left out, which can move the gradients at and beside Np. In our tests it moved some heavy elements' by next to nothing, and Bi's in Bi₂Se₃ by over half.", "The gradients are those of the magnetic state, whose order, uneven filling of the orbitals or slight distortion can give a site a gradient or an asymmetry that the structure's symmetry forbids. Where it makes a site's atoms differ, the largest is given. An NQR line leaves out the hyperfine field of that order, which would split it.", "The remaining notes are on the crystal's structure and ground state.", "The ground state's moments on neptunium are the spins alone, without the orbital moments that spin–orbit coupling brings. The real moments on neptunium, and their order, may be quite different, or they may vanish.", "With spin–orbit coupling a gap in r²SCAN+U is usually too narrow, so it needn't be nearer the real one than the gap without.", "r²SCAN+U can choose the wrong magnetic order, or give one to a crystal that really has none."], "caution": "Some of these results are doubtful; see the notes after them.", "values": {"sites": {"Li": {"Vzz_1e21_V_per_m2": -0.051, "asymmetry": 0.95, "isotope": "7Li", "quadrupole_coupling_size_MHz": 0.049, "highest_NQR_line_MHz": 0.028}, "Sr": {"Vzz_1e21_V_per_m2": -5.83, "asymmetry": 0.94, "isotope": "87Sr", "quadrupole_coupling_size_MHz": 43.0, "highest_NQR_line_MHz": 6.63}, "Np": {"Vzz_1e21_V_per_m2": null}, "Cl1": {"Vzz_1e21_V_per_m2": -3.05, "asymmetry": 0.32, "Vzz_axis": "at 86° to its shortest bond (to Li)", "isotope": "35Cl", "quadrupole_coupling_size_MHz": 6.02, "highest_NQR_line_MHz": 3.06}, "Cl2": {"Vzz_1e21_V_per_m2": 5.87, "asymmetry": 0.36, "Vzz_axis": "towards a neighbouring Np", "isotope": "35Cl", "quadrupole_coupling_size_MHz": 11.6, "highest_NQR_line_MHz": 5.93}, "Cl3": {"Vzz_1e21_V_per_m2": 5.81, "asymmetry": 0.99, "isotope": "35Cl", "quadrupole_coupling_size_MHz": 11.5, "highest_NQR_line_MHz": 6.6}}}, "structure": {"cell": {"a": 6.147, "b": 8.61, "c": 6.21, "beta": 93.32}, "sites": [["Li", "2i", 0, 0.1953, 0], ["Sr", "1g", 0.5, 0, 0.5], ["Np", "1h", 0.5, 0.5, 0.5], ["Cl", "2m", 0.2025, 0, 0.8289], ["Cl", "2n", 0.2341, 0.5, 0.8014], ["Cl", "4o", 0.2718, 0.2716, 0.3069]], "relaxed_in": "r²SCAN+U (U = 1 eV on Np)", "starting_structure": "a calculated one from the Alexandria database"}, "ground_state": {"method": "r²SCAN+U", "program": "dft", "energy_above_hull_meV_per_atom": 47, "magnetic_order": "ferromagnetic", "kind_of_order_is_decided_in_this_method": false}, "notes_on_the_results": {"notes": ["In 10²¹ V/m², Vzz comes out as −17.6 (asymmetry 0.85) at Np. That isn't given as a value, since the f shell may be partly filled, and this calculation can't be relied on for which of its orbitals are filled.", "By Löwdin's projections, Cl1's p orbital along the axis of Vzz holds 1.92 electrons, and the two across it 1.88 each on average; Cl2's p orbital along the axis of Vzz holds 1.70 electrons, and the two across it 1.84 each on average; Cl3's p orbital along the axis of Vzz holds 1.74 electrons, and the two across it 1.85 each on average. These counts move charge from anions to cations, so they compare only between sites with like neighbours, and to about 0.03 electron. In our tests an imbalance of under 0.2 electron followed the gradient poorly.", "Where the asymmetry is near 1, Vzz's sign and axis say little.", "The remaining notes are on the crystal's structure and ground state.", "The magnetic order is undecided, since the lowest states are too close to rank with confidence.", "The gap depends on the order: in r²SCAN+U and on the same k-points, another state, with opposed spins and no net moment, has a gap that is 0.07 eV wider.", "The electrons with a U may settle in several states, and this is the lowest that a search found in this cell."]}, "run_times": {"this_property": ["r²SCAN+U single point with electric field gradients (12 atoms, 108 k-points, spin-polarised): 29 s on 16 vCPUs (Intel Xeon).", "r²SCAN+U single point (12 atoms, 108 k-points, spin-polarised): 31 s on 16 vCPUs (Intel Xeon).", "Together these used 16 vCPU-minutes."]}}